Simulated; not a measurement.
{"formula": "AgC2N3", "space_group": "P3_121", "property": "band gap", "method": {"name": "HSE06, without phonons or spin–orbit coupling, but for the values that name the coupling", "program": "dft"}, "values": {"band_gap_eV": 4.37, "gap_type": "indirect", "valence_top_at": "Γ", "conduction_bottom_at": "L", "least_direct_gap_eV": 4.51, "least_direct_gap_at": "L", "band_gap_with_spin_orbit_eV": 4.32}, "structure": {"cell": {"a": 3.415, "c": 23.801}, "sites": [["Ag", "3a", 0.3314, 0, "1/3"], ["C", "6c", 0.0746, 0.4921, 0.214], ["N", "3b", 0.2867, 0, "5/6"], ["N", "6c", 0.1433, 0.6336, 0.2598]], "relaxed_in": "r²SCAN+rVV10", "starting_structure": "a calculated one from the Materials Project"}, "ground_state": {"method": "r²SCAN+rVV10", "program": "dft", "energy_above_hull_meV_per_atom": 411, "band_gap_eV": 3.48, "magnetic_order": "none"}, "notes_on_the_results": {"notes": ["The gap with spin–orbit coupling is HSE06's, less the 0.05 eV that the coupling takes from the gap in r²SCAN on this structure."], "on_the_method": {"known_error": "In our tests on crystals other than halides to which it gave 4 to 6 eV, HSE06 missed 14 measured band gaps by 0.4 eV on average, nearly always too narrow, and 28 edges of absorption by as much, either way."}}, "run_times": {"this_property": ["HSE06 single point with band energies (18 atoms, 36 k-points, bands at 2 k-points): 51 s on 16 vCPUs (AMD EPYC).", "r²SCAN single point, 2 runs (18 atoms): 6 s (49 k-points) and 19 s (225 k-points) on 4 vCPUs.", "r²SCAN single point with band energies, 2 runs (18 atoms, 49 k-points): 16 s (bands at 18 k-points) and 26 s (bands at 39 k-points) on 4 vCPUs (Intel Xeon).", "r²SCAN+SOC single point with band energies (18 atoms, 49 k-points, with a search for the band edges): 2.1 min on 16 vCPUs (AMD EPYC).", "Together these used 51 vCPU-minutes.", "Of these, the runs added for a study of the band edges with spin–orbit coupling used 38 vCPU-minutes."]}}